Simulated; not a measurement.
{"compound": "Ru(C7H9O2)3", "formula": "C21H27O6Ru", "g_per_mol": 476.5, "ligands_with_charges_guessed_from_their_bond_lengths": {"C7H9O2": "CC(=O)C1=C([O-])CCC1, bound by 2 O in the start"}, "crystal": "This packing is hypothetical. The start is the measured structure of Al(C7H9O2)3 (at 293 K, Perdih, 2012, doi:10.1107/S1600536812021848; COD 2234989), with its Al replaced by Ru. A real crystal of the compound, if there is one, may pack or join in another way, which would probably make it less volatile. As it's used here, it's in P2_1/c and is made of molecules, with 4 C21H27O6Ru in a primitive cell.", "method": "Plane-wave PAW DFT in VASP 6.6.1, at 520 eV, without spin–orbit coupling. rev-vdW-DF2 relaxed the crystal, with its cell and in its starting symmetry unless a mode at Γ proved clearly unstable, and the free molecule. r²SCAN-D4, r²SCAN+rVV10 and, in all but the dearest crystals, PBE0-D4 are single points on those structures. The compound is taken to stay this crystal and to evaporate whole: melting, other crystal forms, the loss of a ligand and decomposition weren't calculated, so a value doesn't show that it can be sublimed. Each molecule is in a cube that keeps it over 9 Å from its images, with a dipole correction. The crystal's k-mesh is 2×1×1 for its energies, in a primitive cell of 8.2×14.9×15.6 Å, and repeats over at least 10.5 Å for its relaxation. PBE0's exact exchange is cut off at 7 Å in both phases. No larger or smaller molecule was tried in the vapour. Its vibrations weren't calculated, so it has no vapour pressure, and the crystal's stability is untested.", "known_errors": ["In a check against measurements, rev-vdW-DF2 met our marks for enthalpies and temperatures, but missed our mark for changes between like compounds. They're mostly halides, carbonyls, cyclopentadienyls and β-diketonates, with no amide or alkoxide. Some vibrations, single points and gases' shapes were redone after its first scores.", "On 69 measured crystals the enthalpy's mean error was 13% in rev-vdW-DF2, 13% in r²SCAN-D4, 19% in r²SCAN+rVV10 and 11% in PBE0-D4, with biases of +8%, +3%, +17% and +3%. Part of that is the measurements', as two of one compound differ by 13% on average, in the 39 that have several. In rev-vdW-DF2 the change between 92 like pairs was off by 14 kJ/mol (81% of its mean size), with the right sign in 40 of the 53 changes of 10 kJ/mol or more.", "On 29, the kelvins at which a measured pressure is reached were off by 8%, 12%, 8% and 12%, in that order of methods, and the pressures by a mean 1.0, 1.6, 1.0 and 1.7 powers of ten. For the 16 metal-organics, hypothetical packings included, log10 of the calculated pressure over the measured one averaged +1.2, +1.9, +0.1 and +2.4, and 9 M(acac)3's entropies of sublimation were 12 to 20% too high, which r²SCAN+rVV10's high enthalpies offset.", "Hypothetical packings were off by 24% in 25 enthalpies and 15% in 6 temperatures, in rev-vdW-DF2. The worst temperature, ZrBr4's, was off by -44%.", "A second DFT program, our DFT code, repeated 44 early crystals' static energies on the same structures. It differed by a mean 1.5% in r²SCAN+rVV10, but was always lower in rev-vdW-DF2: by 4 to 7% for compounds with carbon, and by up to 18% for halides.", "In small crystals, 680 eV (six tested) or finer grids (five) moved the static energies by 0.6% at most. Another 3 Å on the least vacuum and the mesh's least repeat (eleven) moved them by up to 0.3%, or 2% in SbI3. A larger cell for the vibrations moved six crystals' entropies by up to 1.6%, and their lowest optical modes by up to 7%, but in 39 whose first cell had forces of over 0.04 eV/Å it moved the entropy by up to 6%, and in 17 of those a low mode by 10 to 58%. ", "For a random 30 early molecules of over 35 atoms, a longer search of the gas's shapes, from another seed, gained at most 0.6 kJ/mol (0.3% of the static energy). "], "spin": {"net_unpaired_electrons": "1", "about": "The lowest that was found in r²SCAN, for the molecule in its starting shape. It's held in both phases, with the crystal's molecules parallel.", "others_in_kJ_per_mol_above_it": {"3": 166}}, "sublimation": [{"change": "Ru(C7H9O2)3, crystal → Ru(C7H9O2)3, gas", "static_energy_kJ_per_mol": {"rev-vdW-DF2": 189.6, "r²SCAN-D4": 174.9, "r²SCAN+rVV10": 198.5, "PBE0-D4": 169.2, "range": "29.3 kJ/mol, 16% of their mean size"}, "enthalpy_at_298_K_kJ_per_mol_guessed_as_2RT_less": {"rev-vdW-DF2": 184.7, "r²SCAN-D4": 169.9, "r²SCAN+rVV10": 193.5, "PBE0-D4": 164.3, "range": "29.2 kJ/mol, 16% of their mean size"}}], "parts_of_the_first_static_energy_kJ_per_mol": {"parting_the_rigid_molecules_in_rev-vdW-DF2": 196.9, "their_relaxing_in_the_gas_in_rev-vdW-DF2": -7.3, "the_D4_term_of_r²SCAN-D4": 107.5, "the_D4_term_of_PBE0-D4": 180.7}, "in_rev-vdW-DF2": {"mean_bonds_Å": {"relaxed_crystal": {"Ru–O": 2.011}, "gas": {"Ru–O": 2.008}}, "crystal": {"density_g_per_cm3": 1.664, "short_contacts_between_molecules_Å": {"C···H": 2.49, "O···H": 2.25, "H···H": 2.13}, "space_group": "P2_1/c", "hall_symbol": "-P 2ybc", "cell_Å_and_degrees": [8.21, 15.565, 14.901, 90.0, 92.501, 90.0], "fractional_sites": "Ru 0.1416 0.6723 0.3394; O 0.1071 0.5456 0.3556; O 0.1762 0.7987 0.3231; O 0.0358 0.6640 0.2163; O 0.2382 0.6859 0.4663; O 0.9149 0.6905 0.3827; O 0.3688 0.6527 0.2994; C 0.1618 0.4995 0.4238; C 0.0610 0.8565 0.3220; C 0.1145 0.6509 0.1440; C 0.2777 0.6211 0.5157; C 0.8360 0.7602 0.3668; C 0.3960 0.6407 0.2157; C 0.2474 0.5329 0.4992; C 0.8965 0.8391 0.3351; C 0.2834 0.6372 0.1418; C 0.1288 0.4047 0.4157; C 0.1170 0.9476 0.3112; C 0.0131 0.6523 0.0577; C 0.3612 0.6338 0.6072; C 0.6602 0.7692 0.3909; C 0.5683 0.6311 0.1846; C 0.3126 0.4805 0.5788; C 0.7625 0.9061 0.3362; C 0.3730 0.6207 0.0567; C 0.4264 0.5437 0.6311; C 0.6058 0.8514 0.3413; C 0.5417 0.5882 0.0921; H 0.0197 0.3932 0.3719; H 0.1137 0.3746 0.4816; H 0.2321 0.3726 0.3840; H 0.2469 0.9486 0.2968; H 0.1002 0.9837 0.3740; H 0.0456 0.9818 0.2579; H 0.0178 0.5898 0.0227; H 0.0612 0.7009 0.0120; H 0.8859 0.6674 0.0716; H 0.2708 0.6568 0.6548; H 0.4558 0.6840 0.6052; H 0.6568 0.7766 0.4648; H 0.5860 0.7124 0.3727; H 0.6485 0.5956 0.2327; H 0.6226 0.6961 0.1787; H 0.3797 0.4226 0.5587; H 0.2123 0.4579 0.6199; H 0.7602 0.9494 0.2776; H 0.7781 0.9481 0.3963; H 0.3106 0.5731 0.0122; H 0.3825 0.6801 0.0165; H 0.4336 0.5313 0.7038; H 0.5503 0.5364 0.6071; H 0.5056 0.8844 0.3737; H 0.5604 0.8342 0.2728; H 0.6396 0.6018 0.0459; H 0.5369 0.5180 0.1011"}, "gas": {"Ru(C7H9O2)3": {"search": "The learned potential OrbMol-v2 relaxed 16 shaken starts, with any groups turned, and no other isomer tried. DFT relaxed the shape that it has in the crystal's start, and the potential's lowest. They ended within 0.3 kJ/mol.", "ligand_atoms_at_bonding_distance": "Ru has 6 O", "dipole_D_in_r²SCAN": 1.06, "structure_Å": "Ru -0.076 0.165 -0.049; O -1.735 -0.927 -0.271; O 1.674 1.106 0.188; O 0.788 -1.010 -1.417; O -0.953 1.423 1.271; O -0.622 1.349 -1.598; O 0.417 -0.967 1.526; C -2.733 -0.918 0.562; C 2.226 1.859 -0.715; C 1.401 -2.113 -1.133; C -2.025 1.085 1.876; C 0.251 2.027 -2.235; C 1.063 -2.066 1.355; C -2.874 -0.019 1.622; C 1.605 2.267 -1.898; C 1.533 -2.647 0.160; C -3.790 -1.958 0.304; C 3.626 2.314 -0.399; C 1.997 -2.837 -2.312; C -2.600 1.940 2.985; C -0.112 2.781 -3.497; C 1.456 -2.912 2.545; C -4.053 0.025 2.572; C 2.228 3.177 -2.937; C 2.271 -3.931 0.485; C -3.578 0.984 3.687; C 1.256 3.071 -4.134; C 1.791 -4.273 1.914; H -3.541 -2.522 -0.604; H -4.782 -1.495 0.188; H -3.859 -2.656 1.155; H 3.924 1.941 0.588; H 3.698 3.413 -0.413; H 4.334 1.937 -1.157; H 1.524 -3.824 -2.444; H 3.074 -3.015 -2.163; H 1.846 -2.244 -3.222; H -3.129 2.798 2.528; H -1.811 2.349 3.632; H -0.632 3.714 -3.209; H -0.803 2.204 -4.128; H 0.660 -2.942 3.304; H 2.343 -2.454 3.023; H -4.329 -0.965 2.970; H -4.956 0.427 2.072; H 3.255 2.885 -3.213; H 2.284 4.222 -2.573; H 2.061 -4.747 -0.225; H 3.368 -3.773 0.470; H -4.408 1.504 4.188; H -3.033 0.408 4.452; H 1.258 3.969 -4.768; H 1.550 2.215 -4.764; H 2.531 -4.848 2.489; H 0.872 -4.878 1.850"}}}, "run_times": ["r²SCAN single point on a molecule, to choose its spin, in VASP, 2 runs (55 atoms): 191 to 345 s each on 16 vCPUs (AMD EPYC).", "rev-vdW-DF2 relaxation of a crystal and its cell in VASP (220 atoms): 4,913 s on 32 vCPUs (AMD EPYC).", "single points on a crystal, up to r²SCAN+rVV10, in VASP (220 atoms): 3,557 s on 32 vCPUs (AMD EPYC).", "single points on a crystal, up to PBE0, in VASP (220 atoms): 19,745 s on 32 vCPUs (AMD EPYC).", "rev-vdW-DF2 single point on a molecule in its crystal's shape, in VASP (55 atoms): 565 s on 16 vCPUs (AMD EPYC).", "a search of a molecule's shapes, with the learned potential OrbMol-v2 (55 atoms): 87 s on 8 vCPUs (AMD EPYC).", "rev-vdW-DF2 relaxation of a molecule in VASP, 2 runs (55 atoms): 5,613 to 13,761 s each on 16 vCPUs (Intel Xeon).", "single points on a molecule, up to r²SCAN+rVV10, in VASP (55 atoms): 1,112 s on 16 vCPUs (AMD EPYC).", "single points on a molecule, up to PBE0, in VASP (55 atoms): 1,288 s on 16 vCPUs (AMD EPYC)."]}